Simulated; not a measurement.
{"formula": "In3AlN4", "space_group": "Cm", "property": "point defect", "of": {"defect": "Fe on In's site", "site": ["In", "2a", 0, 0, 0]}, "method": {"name": "HSE06 supercell at one k-point, with the atoms held where r²SCAN left them after a search in PBEsol, and corrected for its size", "program": "VASP 6.6.1, with our DFT code for the band gap and the permittivities, and pydefect 0.10.1 for the correction", "known_error": "Twelve levels of V to Ni in five semiconductors, none an oxide or halide, lay 0.2 eV too near the valence band on average and up to 0.75."}, "notes": ["Where Fe has a partly filled d or f shell, its levels are less sure, since its structures and spins are r²SCAN's, and a hybrid too can misplace such a shell.", "Only the nearest neighbours are listed, so longer bonds may be left out."], "caution": "Some of these results are doubtful; see the notes after them.", "structure": {"cell": {"a": 12.596, "b": 3.421, "c": 5.952, "beta": 117.86}, "sites": [["In", "2a", 0, 0, 0], ["In", "2a", 0.2424, 0, 0.9055], ["In", "2a", 0.4867, 0, 0.4897], ["Al", "2a", 0.7442, 0, 0.4169], ["N", "2a", 0.1964, 0, 0.2227], ["N", "2a", 0.4326, 0, 0.0973], ["N", "2a", 0.6818, 0, 0.6555], ["N", "2a", 0.9157, 0, 0.5901]], "relaxed_in": "r²SCAN", "starting_structure": "an ordered model of a disordered alloy, made by putting other elements into a structure from the Materials Project or the Crystallography Open Database and relaxing it with the learned potential PET-OMat"}, "values": {"host_band_gap_eV": 1.41, "stable_charges": [1, 0], "transition_levels": [{"charges": "+1/0", "above_valence_band_eV": 0.08, "below_conduction_band_eV": 1.33}]}, "ground_state": {"method": "r²SCAN", "program": "our DFT code", "energy_above_hull_meV_per_atom": 69, "magnetic_order": "none"}, "notes_on_the_results": {"notes": ["Charges from +3 to −3 were calculated, in a supercell of 72 atoms whose images lie 10.3 Å apart. There, at one mean-value k-point, away from Γ, VASP relaxed 35 defect structures with PBEsol, and then, with r²SCAN, the best at each charge that the defect held. A relaxation stops, often at its first step in the second functional, once it is predicted to gain under 4 meV more in the first or 8 meV in the second, and that gain is counted. One that runs out of steps may have up to 50 meV left. The size correction (after Kumagai and Oba) uses a static permittivity of 11.2 to 12.2 by axis. Of three sites it is on the one that is lowest at a charge of −1, by 0.13 and 0.61 eV in PBEsol. Its other charges were started only there, and on another site its levels may differ.", "VASP then ran HSE06 on four of the defect's structures and on the perfect cell, with the atoms held. Those are the states that were stable in r²SCAN or might become so, and the hybrid hasn't tested any other charge. The valence-band top is the perfect cell's highest level, moved by r²SCAN's step from its k-point to the true top, and the gap of 1.4 eV is HSE06's by our DFT code.", "As the Fermi level rises through the gap, the defect's charge goes from +1 to 0. (+1/0) lies 0.08 eV above the valence-band top and 1.33 eV below the conduction-band bottom. No negative state was found to be stable in the gap.", "Counting from the valence-band top, the study from r²SCAN's energies, in the same gap, has (+2/+1) at 0.23 eV; (+1/0) at 0.65 eV.", "At a charge of 0, with five unpaired electrons and 86% of the atoms' spin on one Fe, it has 4 N at 1.94 to 2.06 Å, where In had 4 N at 2.11 to 2.19 Å. At a charge of +1, with four unpaired electrons and 92% of the atoms' spin on one Fe, it has 4 N at 1.87 to 1.99 Å, where In had 4 N at 2.11 to 2.19 Å.", "The level (+1/0) lies so near the valence-band top that the charge +1 may not be stable.", "The remaining notes are on the crystal's structure and ground state.", "At its size, the gap in r²SCAN is typically 20 to 40% too narrow, by our tests, and can be under half the real one."]}, "run_times": {"this_property": ["Our DFT code, r²SCAN single point (8 atoms, 80 k-points): 5 s on 4 vCPUs (AMD EPYC).", "Our DFT code, HSE06 single point (8 atoms, 135 k-points): 39 s on 16 vCPUs (AMD EPYC).", "Our DFT code, r²SCAN single point with band energies (8 atoms, 225 k-points, bands at 4 k-points): 9 s on 4 vCPUs (AMD EPYC).", "Our DFT code, r²SCAN DFPT Γ-point phonons, permittivity and Born charges with their ground state (8 atoms, 384 k-points, 384-point k-mesh for the density and further k-points of its own for the field's response): 61 s on 16 vCPUs (AMD EPYC).", "pydefect, finite-size charge corrections, 39 runs: 2 to 3 s each on 4 vCPUs (Intel Xeon), summing to 82 s.", "Its runs, timed or not, include those on the perfect crystal, and the semilocal search for the defect's structures."]}}